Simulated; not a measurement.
{"formula": "PdCuAuIn", "space_group": "Pmmm", "property": "relaxed structure and formation energy", "method": {"name": "r²SCAN", "program": "dft", "known_error": "On alloys and other crystals with few anions or none in our tests, it missed measured formation enthalpies by 0.05 eV per atom and volumes by 1.5% on average. Its competing phases and elements may have used any of our builds. Put on one zero, their energies agreed within 0.13 meV per atom in nine of ten, but about one magnetic run in fifty ended in another state."}, "notes": ["A learned potential took the relaxation's first steps, and DFT finished it. No distortion of lower symmetry was looked for, except any that an order of spins or orbitals brings, so the crystal may be unstable against one.", "The values with spin–orbit coupling rest on a further run, with no atom moved. All the others leave it out.", "The hull is built from a list of measured and predicted phases of these elements, in the same method. Most of those were relaxed by a learned potential and then loosely by DFT, which in a few left the potential's cell as it was.", "In our tests the cohesive energies of 22 transition metals missed by 0.4 eV per atom on average, and a compound carries its elements' errors in proportion.", "The states at the Fermi level are averaged over about 0.1 eV.", "The formation energy is relative to fcc Pd (ferromagnetic in r²SCAN, unlike the real metal; the moments lower that metal by about 10 meV per Pd atom), fcc Cu, fcc Au and tetragonal In.", "Our list of phases has no other structure of this formula, so none was compared."], "values": {"formation_energy_eV_per_atom": -0.283, "energy_above_hull_meV_per_atom": 33, "cohesive_energy_eV_per_atom": 3.74, "band_gap_eV": 0.0, "states_at_fermi_level_per_eV_per_atom": 0.37, "unenhanced_sommerfeld_coefficient_mJ_per_K2_per_mol_of_atoms": 0.87, "density_g_per_cm3": 12.49, "volume_Å3_per_atom": 16.01, "magnetic_order": "none", "formation_energy_with_spin_orbit_eV_per_atom": -0.289, "band_gap_with_spin_orbit_eV": 0.0, "states_at_fermi_level_with_spin_orbit_per_eV_per_atom": 0.38, "dimensions_of_bonding": 3, "is_polar": false, "nearest_neighbours_Å": {"Cu–Au": 2.77, "Pd–In": 2.77}, "neighbours": {"Pd": "4 In at 2.77 Å, 4 Au at 2.84 Å and 4 Cu at 2.88 Å [cuboctahedron]", "Cu": "4 Au at 2.77 Å, 4 In at 2.84 Å and 4 Pd at 2.88 Å [cuboctahedron]", "Au": "4 Cu at 2.77 Å, 4 Pd at 2.84 Å and 4 In at 2.88 Å [cuboctahedron]", "In": "4 Pd at 2.77 Å, 4 Cu at 2.84 Å and 4 Au at 2.88 Å [cuboctahedron]"}, "shortest_distances_of_other_pairs_Å": {"Pd–Pd": 3.86, "Cu–Cu": 3.86, "Au–Au": 3.86, "In–In": 3.86}, "lowest_mixture_of_other_formulas": [{"formula": "Pd2AuIn", "space_group": "P4/mmm", "share_of_atoms": 0.389, "formation_energy_eV_per_atom": -0.478, "structure_is_from": "OQMD"}, {"formula": "Cu3Au", "space_group": "Pm-3m", "share_of_atoms": 0.333, "formation_energy_eV_per_atom": -0.041, "structure_is_from": "the Materials Project"}, {"formula": "AuIn", "space_group": "Cmcm", "share_of_atoms": 0.139, "formation_energy_eV_per_atom": -0.28, "structure_is_from": "our own calculations"}, {"formula": "Pd2In3", "space_group": "P-3m1", "share_of_atoms": 0.139, "formation_energy_eV_per_atom": -0.556, "structure_is_from": "the Materials Project"}], "energy_above_that_mixture_meV_per_atom": 33}, "structure": {"cell": {"a": 3.977, "b": 3.862, "c": 4.169}, "sites": [["Pd", "1a", 0, 0, 0], ["Cu", "1d", 0.5, 0, 0.5], ["Au", "1g", 0, 0.5, 0.5], ["In", "1f", 0.5, 0.5, 0]], "relaxed_in": "r²SCAN", "before_relaxation": {"source": "a calculated one from the Alexandria database", "space_group": "Pmmm", "cell": {"a": 3.971, "b": 3.987, "c": 4.198}, "sites": [["Pd", "1a", 0, 0, 0], ["Cu", "1d", 0.5, 0, 0.5], ["Au", "1g", 0, 0.5, 0.5], ["In", "1f", 0.5, 0.5, 0]]}}, "notes_on_the_results": {"notes": ["No lower state came from starting with parallel or opposed spins."]}, "run_times": {"relaxation_and_ground_state": ["The learned potential PET-MAD, first guess at the structure, which DFT may not use (4 atoms): 15 s on 4 vCPUs (AMD EPYC).", "r²SCAN single point, 12 runs: from 7 s (4 atoms, 490 k-points, light settings) to 33 s (8 atoms, 250 k-points, spin-polarised, light settings) on 4 vCPUs (Intel Xeon), summing to 3.5 min.", "r²SCAN relaxation (4 atoms, 588 k-points, 8 steps): 21 s on 4 vCPUs (Intel Xeon).", "r²SCAN relaxation (4 atoms, 3,168 k-points, 6 steps): 18 s on 16 vCPUs (AMD EPYC).", "r²SCAN single point with band energies (4 atoms, 686 k-points, bands at 530 k-points): 27 s on 4 vCPUs (Intel Xeon).", "r²SCAN single point with density of states (4 atoms, 2,304 k-points): 43 s on 4 vCPUs (Intel Xeon).", "r²SCAN+SOC single point with density of states (4 atoms, 2,304 k-points): 28 s on 16 vCPUs (Intel Xeon).", "Together these used 33 vCPU-minutes."]}}